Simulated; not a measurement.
{"formula": "RbNaMg2P2", "space_group": "P4mm", "property": "refractive index and optical absorption", "method": {"name": "r²SCAN+rVV10 by independent particles, moved to HSE06's gap, without excitons, local fields, phonons or spin–orbit coupling", "program": "dft", "known_error": "In our tests on 54 crystals with direct gaps over 1.2 eV, it missed the refractive index measured below the gap by 3% on average, while Abbe numbers were about a quarter too high, and absorption near the edge was often only half the measured."}, "notes": ["The onsets share the error of HSE06's gap. In our tests on 150 semiconductors to which it gave 1 to 4 eV, HSE06 missed the measured gap by 0.3 eV on average, and was up to about 1 eV too narrow in ionic ones.", "The remaining notes are on the crystal's structure and ground state.", "The gap in r²SCAN+rVV10 is typically 20 to 30% too narrow, by our tests."], "caution": "Some of these results are doubtful; see the notes after them.", "values": {"refractive_index_at_long_wavelengths": 2.48, "electronic_permittivity": 6.13, "refractive_index_at_589_nm": 2.85, "refractive_index_at_589_nm_by_polarisation": {"across c": 2.86, "along c": 2.82}, "birefringence_at_long_wavelengths": 0.016, "birefringence_at_589_nm": 0.043, "abbe_number": null, "onset_of_direct_absorption_at_1_per_μm_eV": 2.05, "onset_above_band_gap_eV": 0.09, "onset_of_direct_absorption_at_10_per_μm_eV": 2.97, "direct_absorption_at_589_nm_per_μm": 1.7, "efficiency_of_an_ideal_solar_cell_0.5_μm_thick_by_direct_absorption_percent": 20.0}, "structure": {"cell": {"a": 4.368, "c": 7.762}, "sites": [["Rb", "1a", 0, 0, 0], ["Na", "1b", 0.5, 0.5, 0.3118], ["Mg", "2c", 0.5, 0, 0.6239], ["P", "1a", 0, 0, 0.4345], ["P", "1b", 0.5, 0.5, 0.8022]], "relaxed_in": "r²SCAN+rVV10", "starting_structure": "a calculated one from the Open Quantum Materials Database"}, "ground_state": {"method": "r²SCAN+rVV10", "program": "dft", "energy_above_hull_meV_per_atom": 36, "magnetic_order": "none"}, "notes_on_the_results": {"notes": ["Every transition is moved up by 0.24 eV, which makes the least direct gap 2.01 eV, as in HSE06. The band gap in HSE06 is 1.96 eV, and without phonons nothing is absorbed between the two.", "The transition across r²SCAN+rVV10's least direct gap, at Γ, is allowed: its Kane energy 2|p|²/m is 4.25 eV, as a mean over polarisations (6.4 across c and 0.00 along c). That is summed over the 2 transitions within about 0.03 eV of the lowest.", "Some polarisation reaches 1 per μm at 2.03 eV, and at 2.50 eV all of them do, a spread of 0.47 eV. By axis, it is first reached at 2.03 eV across c and 2.50 eV along c.", "Up to 9 eV, the mean ε₂, smoothed by 0.1 eV, has peaks of 5.2 at 3.2 eV, 11 at 4.0 eV and 12 at 5.3 eV.", "Light of 589 nm lies above the direct gap, so the index there is the real part of a complex one, which we haven't tested and which can change fast with the wavelength. The mean index rises by 0.2803 from 656 to 486 nm, for an Abbe number of 6.6, which doesn't count, since the crystal absorbs at or near those wavelengths.", "Sunlight (AM1.5G) offers 15.5 mA/cm² above the band gap of 1.96 eV, of which a film 500 nm thick on a mirror, with no reflection at its front, absorbs 13.1 by direct transitions. With only the radiative loss of a perfect absorber with that gap, a film's efficiency would be 20.0%."]}, "run_times": {"this_property": ["HSE06 single point with band energies (6 atoms, 64 k-points, bands at 1 k-point): 6 s on 16 vCPUs (AMD EPYC).", "r²SCAN+rVV10 single point with independent-particle optics (6 atoms, 128 k-points, 52 bands, k·p interpolation between the k-points): 35 s on 4 vCPUs (Intel Xeon).", "r²SCAN+rVV10 single point with independent-particle optics (6 atoms, 128 k-points, 1 k-point for the optics, 12 empty bands): 16 s on 4 vCPUs (Intel Xeon).", "Together these used 5.0 vCPU-minutes."]}}